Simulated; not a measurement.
{"formula": "La4GeSbSe2", "space_group": "P2/m", "property": "optical response and colour of a metal", "method": {"name": "r²SCAN+rVV10", "program": "dft", "known_error": "In our tests on 21 metals, its reflectance near 633 nm missed the measured one by 4 percentage points in the median, but by 19 to 28 in copper, TiN and AuAl₂, and in an earlier test by 38 in VN."}, "notes": ["The spectrum is that of independent particles, without local fields or spin–orbit coupling. The free electrons' damping isn't calculated, but taken as 0.1 eV. The transitions between bands are smeared by 0.1 eV, and their lifetimes, which would smooth peaks and dips, are left out.", "A reflectance is a flat surface's at normal incidence, and the colour is that of its mirror reflection in daylight. They and ε are means over polarisations. The film is free-standing and has that mean ε, and the sunlight is AM1.5G. The sphere is far smaller than the wavelength, and a value for a range is a mean over photon energy. The dip is the lowest clear local minimum from 390 to 750 nm, and its place is only rough.", "r²SCAN+rVV10 misplaces the f levels of La, so the transitions from or to them are unreliable.", "The lowest plasmon is taken as the first energy at which ε₁ rises through zero with an ε₂ under 2, or under 5 if that zero is sharp. The strongest peak of energy loss can lie far higher."], "values": {"unscreened_plasma_energy_of_free_electrons_eV": 3.15, "least_unscreened_plasma_energy_over_polarisations_eV": 3.09, "polarisation_of_plasmon_and_onset": "none, as they are those of the mean ε", "lowest_plasmon_eV": 0.84, "interband_onset_eV": null, "width_of_clear_window_above_plasmon_eV": 0.0, "reflectance_percent": {"450 nm": 33, "550 nm": 30, "633 nm": 29, "650 nm": 30}, "permittivity_at_633_nm": {"ε1": 6.2, "ε2": 6.7}, "dip_in_reflectance": {"wavelength_nm": 610, "reflectance_percent": 29}, "interband_ε2": {"0.5 eV": 2.1, "0.75 eV": 1.0, "1 eV": 3.1, "1.25 eV": 6.6, "1.5 eV": 8.1, "2 eV": 6.4, "3 eV": 7.6, "5 eV": 8.1}, "colour_CIELAB": {"L*": 62, "a*": -1, "b*": -3, "C*": 3}, "sunlight_absorbed_by_an_opaque_piece_percent": 66, "daylight_through_a_10_nm_film_percent": 49, "width_of_hyperbolic_range_eV": 0.0, "absorption_of_a_small_sphere_in_water_um2_per_um3": {"400 to 700 nm": 13, "700 to 1350 nm": 6.7}, "mean_interband_ε2_from_800_to_2500_nm": 4.1}, "structure": {"cell": {"a": 7.609, "b": 4.435, "c": 7.707, "beta": 109.55}, "sites": [["La", "2m", 0.2509, 0, 0.7602], ["La", "2n", 0.2449, 0.5, 0.2394], ["Ge", "1a", 0, 0, 0], ["Sb", "1f", 0, 0.5, 0.5], ["Se", "1e", 0.5, 0.5, 0], ["Se", "1g", 0.5, 0, 0.5]], "relaxed_in": "r²SCAN+rVV10", "starting_structure": "a calculated one from the Alexandria database"}, "ground_state": {"method": "r²SCAN+rVV10", "program": "dft", "energy_above_hull_meV_per_atom": 28, "magnetic_order": "none"}, "notes_on_the_results": {"notes": ["The free electrons' plasma energy is 3.15 eV (3.2 along b, 3.2 at 33° from a and 3.1 at 13° from c). With the transitions between bands, the lowest plasmon lies at 0.84 eV, where the mean ε₁ rises through zero and ε₂, with the free electrons' part, is 3.0. With such a loss a zero counts only if its width is under a fifth of its energy, and this one's width is 0.14 eV, which depends on the assumed damping.", "Up to 8 eV, the mean ε₂ of the transitions between bands has local peaks of 8.1 at 1.5 eV, 8.3 at 2.7 eV and 8.6 at 4.1 eV. It is already over 1 at 0.3 eV, the lowest energy that is looked at, so no onset is given. It is over 1 at the plasmon, so no clear window, in which it would stay under 1, opens there.", "At 633 nm, depending on the polarisation, the reflectance runs from 28 to 31%, a contrast of 3 points.", "Between 0.5 and 5 eV, a small sphere of it in water absorbs with its most prominent peak at 0.78 eV, where its cross-section for each volume is 24 μm² per μm³ and ε is −4.4 + 2.7i for the polarisation that absorbs most. By 5 eV that cross-section has risen further, to 42. The sphere's plasmon needs ε₁ near −3.5 and a small ε₂.", "From 6.25 eV to 6.65 eV, ε₁ is negative for one polarisation and positive for another, and that is the widest of several such stretches. But to count as hyperbolic it has to be larger in size than ε₂ in both, and no such range is 0.05 eV wide. Within that stretch it comes nearest at 6.49 eV, where ε is −0.91 + 7.3i along b and 0.94 + 7.3i nearly perpendicular to the bc plane."]}, "run_times": {"this_property": ["r²SCAN+rVV10 single point with independent-particle optics (8 atoms, 250 k-points, 169 bands, k·p interpolation between the k-points): 65 s on 16 vCPUs (AMD EPYC)."]}}